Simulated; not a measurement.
{"formula": "ZrNF", "space_group": "R-3m", "property": "electronic permittivity and Born charges", "method": {"name": "HSE06 perturbation theory, with the ions held, on the structure from r²SCAN", "program": "dft", "known_error": "In our tests of HSE06 on 19 crystals without moments, the electronic permittivity was typically 2% from the measured one, and at worst 35% too low."}, "notes": ["The indices and the reflectance, at normal incidence, hold well below the gap and above the vibrations, and the polarisability is by Clausius and Mossotti's relation. A single permittivity is a mean over directions, and the single index and the reflectance follow from the mean electronic permittivity. The principal indices are listed lowest first, and the birefringence is their spread.", "Tensors have x along a and y in the plane of a and b, and a Born tensor is that of the atom at its site's listed position, with a row for each direction of the field.", "The structure's stability wasn't tested in HSE06.", "The remaining notes are on the crystal's structure and ground state.", "The gap in r²SCAN is typically 20 to 30% too narrow, by our tests."], "caution": "The crystal's structure or ground state is in some doubt; see the notes after the results.", "structure": {"cell": {"a": 3.651, "c": 18.371}, "sites": [["Zr", "6c", 0, 0, 0.2362], ["N", "6c", 0, 0, 0.1199], ["F", "6c", 0, 0, 0.3673]], "relaxed_in": "r²SCAN", "starting_structure": "a calculated one from the Alexandria database"}, "values": {"electronic_permittivity": 5.09, "refractive_index": 2.26, "principal_refractive_indices": [2.02, 2.366, 2.366], "birefringence": 0.346, "reflectance_below_the_gap": 0.149, "electronic_polarisability_Å3_per_formula_unit": 4.87, "electronic_permittivity_tensor": [[5.6, 0, 0], [0, 5.6, 0], [0, 0, 4.08]], "born_charges_e": [{"site": "Zr", "mean": 4.75, "tensor": [[5.1, 0, 0], [0, 5.1, 0], [0, 0, 4.07]]}, {"site": "N", "mean": -3.02, "tensor": [[-3.56, 0, 0], [0, -3.56, 0], [0, 0, -1.95]]}, {"site": "F", "mean": -1.73, "tensor": [[-1.53, 0, 0], [0, -1.53, 0], [0, 0, -2.12]]}]}, "ground_state": {"method": "r²SCAN", "program": "dft", "energy_above_hull_meV_per_atom": 40, "magnetic_order": "none"}, "notes_on_the_results": {"notes": ["The remaining notes are on the crystal's structure and ground state.", "The crystal lies 40 meV per atom above another structure of this formula, one from the Materials Project in space group P2_1/c."]}, "run_times": {"this_property": ["HSE06 single point (6 atoms, 64 k-points): 6 s on 16 vCPUs (Intel Xeon).", "HSE06 DFPT permittivity and Born charges with their ground state (6 atoms, 64 k-points, further k-points of its own for the field's response): 15 s on 16 vCPUs (Intel Xeon).", "Together these used 5.6 vCPU-minutes."]}}